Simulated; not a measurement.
{"formula": "Zr5Ru6Ga", "space_group": "Immm", "property": "electric field gradients and quadrupole couplings", "method": {"name": "r²SCAN", "program": "dft", "known_error": "In our tests on 74 crystals, 83 quadrupole couplings of various elements lay typically 10% from the measured ones, and within 25% four times in five, though small ones can be far off."}, "notes": ["The gradients are for atoms at rest. Vzz is the tensor's principal value of largest size. A coupling is the size of eQVzz/h, for the isotope's tabulated quadrupole moment Q (Stone, IAEA, INDC(NDS)-0833, 2021). A site's number counts its element's sites in the structure's order."], "caution": "Some of these results are doubtful; see the notes after them.", "values": {"sites": {"Zr1": {"Vzz_1e21_V_per_m2": -3.7, "asymmetry": 0.76, "isotope": "91Zr", "quadrupole_coupling_size_MHz": 15.7, "highest_NQR_line_MHz": 4.33}, "Zr2": {"Vzz_1e21_V_per_m2": 1.01, "asymmetry": 0.92, "isotope": "91Zr", "quadrupole_coupling_size_MHz": 4.28, "highest_NQR_line_MHz": 1.15}, "Zr3": {"Vzz_1e21_V_per_m2": 0.35, "asymmetry": 0.69, "isotope": "91Zr", "quadrupole_coupling_size_MHz": 1.5, "highest_NQR_line_MHz": 0.417}, "Ru1": {"Vzz_1e21_V_per_m2": 3.03, "asymmetry": 0.93, "isotope": "101Ru", "quadrupole_coupling_size_MHz": 33.7, "highest_NQR_line_MHz": 9.03}, "Ru2": {"Vzz_1e21_V_per_m2": -2.51, "asymmetry": 0.24, "isotope": "101Ru", "quadrupole_coupling_size_MHz": 27.9, "highest_NQR_line_MHz": 8.28}, "Ga": {"Vzz_1e21_V_per_m2": 0.43, "asymmetry": 0.68, "Vzz_axis": "along b", "isotope": "69Ga", "quadrupole_coupling_size_MHz": 1.77, "highest_NQR_line_MHz": 0.948}}}, "structure": {"cell": {"a": 4.541, "b": 6.46, "c": 13.654}, "sites": [["Zr", "2a", 0, 0, 0], ["Zr", "4i", 0, 0, 0.3431], ["Zr", "4j", 0.5, 0, 0.1695], ["Ru", "4h", 0, 0.254, 0.5], ["Ru", "8l", 0, 0.2495, 0.1666], ["Ga", "2d", 0.5, 0, 0.5]], "relaxed_in": "r²SCAN", "starting_structure": "a guess, made by putting other elements into another crystal's structure, and relaxing or resizing it with learned potentials"}, "ground_state": {"method": "r²SCAN", "program": "dft", "energy_above_hull_meV_per_atom": 0, "magnetic_order": "none"}, "notes_on_the_results": {"notes": ["At Ga, a coarser mesh of k-points changes the gradient by 7%.", "By Löwdin's projections, Ga's p orbital along the axis of Vzz holds 0.81 electrons, and the two across it 0.81 each on average. These counts move charge from anions to cations, so they compare only between sites with like neighbours, and to about 0.03 electron. In our tests an imbalance of under 0.2 electron followed the gradient poorly.", "At Zr1, Zr2, Zr3, Ru1 and Ru2, a coarser mesh of k-points may change the gradient by up to a quarter, or by 0.04 × 10²¹ V/m² where it is small.", "Where the asymmetry is near 1, Vzz's sign and axis say little."]}, "run_times": {"this_property": ["r²SCAN single point with electric field gradients, 2 runs (12 atoms): 11 s (480 k-points) and 21 s (960 k-points) on 16 vCPUs (AMD EPYC).", "r²SCAN single point (12 atoms, 480 k-points): 14 s on 16 vCPUs (AMD EPYC).", "Together these used 12 vCPU-minutes."]}}